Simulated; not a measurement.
{"formula": "TiV5Sn2", "space_group": "P-4m2", "property": "orbital make-up of the electronic states", "method": {"name": "r²SCAN, with Löwdin's projections of the states", "program": "our DFT code", "known_error": "In our tests on 61 crystals, our DFT code and VASP agreed within 0.05 eV on a centre and 1 point on a share nine times in ten, but another choice of orbitals often changes a share by 10 to 60% of itself, and typically moves a centre by 0.1 eV, or by 0.3 for an early metal's d and 0.7 for a metal's p."}, "notes": ["Our DFT code projects the states on free atoms' orbitals, made orthogonal by Löwdin's method, and our own script averages over energy, so counts and shares are approximate.", "A shell's centre is the mean energy of the middle 80% of its filled states, over all its element's atoms, and its marks are the means around their 10% and 90% points. Its count includes its share of the bonds, so a formally empty shell has one too.", "Energies are from the Fermi level, and states are counted down to −17 eV. A shell may have gaps between its marks, so its centre is a mean and needn't be a level. Weight in a distant band can pull a mark far out, and the centre too.", "Densities of states are of both spins, and are converged to about 5%, except beside narrow peaks and in dips. Those at the Fermi level are averaged over about 0.1 eV, so beside a steep edge they take in its tail.", "The rest of the states lies in shells that aren't named, such as most elements' outer s, or in no orbital, as between the atoms. Most metals' empty p shells aren't projected on, so their neighbours' counts and shares take in part of that weight.", "These states are calculated without spin–orbit coupling, which would split Sn 5p.", "The remaining notes are on the crystal's structure and ground state.", "r²SCAN can give a metal moments that are too large, or that the real one lacks, and can choose the wrong order.", "r²SCAN's large moments on V made several metals' volumes over 5% too large in our tests."], "caution": "The crystal's structure or ground state is in some doubt; see the notes after the results.", "values": {"filled_shells": {"Ti 3d": {"electrons_per_atom": 3.0, "centre_eV": -1.53, "lower_mark_eV": -3.9, "upper_mark_eV": -0.3}, "V 3d": {"electrons_per_atom": 4.0, "centre_eV": -1.51, "lower_mark_eV": -3.4, "upper_mark_eV": -0.4}, "Sn 5s": {"electrons_per_atom": 1.3, "centre_eV": -8.58, "lower_mark_eV": -9.4, "upper_mark_eV": -6.1}, "Sn 5p": {"electrons_per_atom": 3.3, "centre_eV": -3.39, "lower_mark_eV": -5.1, "upper_mark_eV": -1.4}}, "states_at_the_fermi_level_per_eV_per_atom": 0.53, "mean_states_per_eV_per_atom_in_ranges_from_the_fermi_level": {"−1.5 to 0 eV": 1.11, "−0.3 to 0 eV": 0.81, "0 to 0.3 eV": 0.6, "0 to 1.5 eV": 0.85}, "shares_at_the_fermi_level_percent": {"V 3d": 62, "Ti 3d": 23, "Sn 5p": 5, "Sn 5s": 1, "the rest": 10}, "states_at_the_fermi_level_per_eV_per_atom_of_its_element": {"Ti 3d": 0.96, "V 3d": 0.53, "Sn 5s": 0.011, "Sn 5p": 0.12}}, "structure": {"cell": {"a": 5.061, "c": 5.077}, "sites": [["Ti", "1a", 0, 0, 0], ["V", "1d", 0, 0, 0.5], ["V", "4k", 0.2472, 0.5, 0.2482], ["Sn", "2g", 0, 0.5, 0.7454]], "relaxed_in": "r²SCAN", "starting_structure": "a calculated one from the Open Quantum Materials Database"}, "ground_state": {"method": "r²SCAN", "program": "our DFT code", "energy_above_hull_meV_per_atom": 67, "magnetic_order": "ferrimagnetic", "kind_of_order_is_decided_in_this_method": false}, "notes_on_the_results": {"notes": ["Within 1.5 eV of the Fermi level the density of states, per eV and atom and averaged over about 0.1 eV, is highest (1.71) at the lower end of that range. Within 1.5 eV of the Fermi level it is lowest (0.53) at the Fermi level.", "The remaining notes are on the crystal's structure and ground state.", "The magnetic order is undecided, since most of the net moment is that of V spins, alone or in chains or layers, on which the other spins' couplings largely cancel, and no order was obtained that differs only in that these alternate.", "In its magnetic order, a distortion strains the crystal by up to 0.9% and shifts atoms by up to 0.06 Å, which is averaged out in the structure that is given."]}, "run_times": {"this_property": ["Our DFT code, r²SCAN single point with density of states (8 atoms, 7×7×7 k-mesh, 13×13×13 k-mesh for the density of states, spin-polarised): 2.4 min on 16 vCPUs (AMD EPYC)."]}}